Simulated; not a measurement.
{"material": "amorphous Ta₉₂Ti₈ oxide", "family": "optical oxide films and glasses", "design": {"base": "Ta", "second": "Ti", "second_percent": 8, "third": null, "third_percent": 0, "fourth": null, "fourth_percent": 0}, "nominal_atomic_percent": {"O": 71.1, "Ta": 26.59, "Ti": 2.31}, "method": "One cell of this glass, which learned potentials quenched from the melt and DFT then relaxed. One cell's values scatter about the glass's. Springs kept the hot anions from pairing. So fast a quench leaves more disorder than a real glass has, and the composition may really crystallise or unmix. VASP then calculated the cells in r²SCAN+rVV10 at one k-point, without spin. A cell counts as relaxed if no force is over 0.15 eV/Å. A learned potential proposes how the ions follow a strain or a field, and directions in which it slides are pinned. That can leave one cell's modulus a fifth too high. The moduli are Voigt's averages, an upper bound. Neighbours are counted within 1.32 times the cation's usual distance to its three nearest anions, and their means are over the cations. The mean bond length averages each kind of bond's median. The formation energy is from the elements' crystals and molecules, whose runs had their own cutoff and k-meshes, with no correction. The electrons' responses are plain r²SCAN's. The spectrum is of independent electrons on a finer mesh, with the empty bands raised by HSE06's shift. Tauc's line is fitted where α is 30,000 to 200,000 per cm, and no gap is given where it ends well below the cells' lowest transitions. The index is at 633 nm, from ε∞ in a finite field, with that spectrum's dispersion.", "check_against_measurements": {"summary": "Against measurements on dense films and bulk glasses of oxides and oxynitrides, this method's mean error, and its root-mean-square error in a change, were: density 1% low and 5% (45 cases); Young's modulus 18% low and 21% (29 cases); index 1% high and 3% (34 cases); dielectric constant κ 3% low and 37% (76 cases); Tauc gap 13% low and 23% (31 cases, and 1 with no value). Over amorphous materials of all sorts, they were 1% high and 2% for 50 bond lengths, and 1% high and 13% for 53 coordination numbers. No formation energy or thermal conductivity was compared.", "properties": {"density": {"bar": "met", "least_change_taken_as_resolved": "12%"}, "Young's modulus": {"bar": "missed, with an error in a change of 21% (23% among films), against a bar of 11% and 64% for predicting no change", "least_change_taken_as_resolved": "26%"}, "refractive index": {"bar": "missed, with an error in a change of 4.1% among films, against a bar of 3.5% and 19% for predicting no change", "least_change_taken_as_resolved": "7%"}, "dielectric constant κ": {"bar": "missed, with an error in a change of 37% (45% among films), against a bar of 15% and 90% for predicting no change", "least_change_taken_as_resolved": "57%"}, "Tauc gap": {"bar": "missed, with an error in a change of 23%, against a bar of 9% and 39% for predicting no change", "least_change_taken_as_resolved": "26%"}, "mean bond length": {"bar": "missed, with an error in a change of 2.7% among films, against a bar of 2% and 22% for predicting no change", "least_change_taken_as_resolved": "4%"}, "mean coordination number": {"bar": "missed, with an error in a change of 13% (15% among films), against a bar of 10% and 69% for predicting no change", "least_change_taken_as_resolved": "17%"}}}, "atoms_in_the_cell": {"O": 71, "Ta": 26, "Ti": 3}, "density_g_per_cm3": 6.994, "youngs_modulus_gpa": 86.169, "mean_coordination": 5.552, "mean_bond_length_angstrom": 1.956, "formation_energy_ev_per_atom": -3.025, "static_dielectric_constant": 17.571, "refractive_index": 2.087, "tauc_gap_ev": 4.617, "bulk_modulus_gpa": 59.664, "shear_modulus_gpa": 34.213, "electronic_dielectric_constant": 4.175, "hse06_gap_between_levels_at_gamma_ev": 4.453, "failures": [], "structure_from_the_learned_potential": {"cubic_cell_side_angstrom": 11.381, "positions_angstrom": {"O": [[4.045, 8.405, 4.255], [5.814, 9.793, 2.411], [7.094, 9.819, 8.888], [7.918, 2.767, 0.061], [8.634, 8.838, 6.719], [9.382, 7.008, 3.964], [0.881, 5.135, 6.232], [8.764, 8.932, 1.796], [4.307, 6.721, 10.826], [0.446, 6.821, 8.118], [4.85, 11.129, 4.366], [1.987, 8.883, 9.166], [10.589, 9.533, 4.854], [9.369, 10.947, 10.033], [2.596, 7.839, 1.244], [9.422, 8.033, 9.014], [4.187, 1.897, 10.899], [1.666, 7.101, 10.462], [0.053, 9.523, 10.932], [3.855, 6.115, 3.276], [10.673, 5.518, 1.83], [6.872, 5.375, 10.52], [2.392, 3.518, 3.017], [11.152, 9.725, 8.306], [6.123, 4.859, 3.531], [3.593, 10.659, 7.969], [7.504, 10.275, 4.574], [6.587, 8.136, 0.049], [3.987, 4.146, 5.251], [0.235, 4.195, 8.988], [1.153, 0.386, 0.822], [6.76, 0.706, 1.677], [1.876, 8.752, 6.735], [9.88, 6.298, 6.526], [7.685, 2.197, 5.749], [1.53, 0.123, 9.63], [7.257, 6.435, 5.882], [1.905, 2.479, 10.807], [6.778, 7.014, 8.463], [3.622, 0.468, 1.66], [3.953, 4.332, 9.352], [9.828, 4.383, 10.899], [8.627, 4.489, 4.496], [5.505, 3.24, 7.332], [2.518, 2.92, 7.375], [0.11, 7.991, 2.082], [11.077, 3.398, 4.062], [10.086, 3.309, 6.564], [8.863, 11.323, 7.203], [7.807, 6.526, 2.018], [8.907, 5.227, 8.502], [10.719, 7.039, 11.126], [1.5, 5.934, 2.634], [9.719, 0.802, 4.789], [1.544, 4.765, 0.244], [3.187, 6.023, 7.224], [6.602, 7.817, 3.738], [4.257, 4.19, 1.22], [4.738, 8.615, 9.32], [9.765, 0.356, 1.136], [1.433, 7.434, 4.801], [8.671, 2.458, 2.952], [5.612, 9.229, 6.443], [11.338, 2.97, 1.321], [7.835, 2.704, 8.818], [1.962, 9.556, 3.499], [3.429, 10.156, 11.095], [5.018, 2.337, 3.224], [1.251, 11.062, 6.187], [10.824, 1.743, 10.281], [5.98, 0.407, 7.67]], "Ta": [[8.362, 1.593, 1.395], [11.002, 11.349, 11.102], [1.077, 9.479, 5.089], [2.759, 0.574, 11.233], [3.455, 3.686, 11.015], [5.599, 9.356, 4.552], [0.127, 3.415, 10.734], [8.328, 7.013, 7.347], [0.935, 6.633, 0.807], [9.793, 7.194, 2.225], [4.246, 4.207, 3.387], [1.739, 10.453, 7.982], [7.535, 5.934, 4.05], [7.015, 8.397, 1.842], [8.203, 4.199, 10.015], [2.61, 7.533, 3.214], [3.753, 4.12, 7.253], [0.649, 4.085, 2.632], [5.114, 0.58, 2.687], [10.808, 4.847, 7.366], [6.847, 2.008, 7.388], [9.074, 10.542, 5.462], [3.258, 8.327, 10.559], [8.913, 9.926, 8.571], [0.017, 8.091, 9.56], [9.393, 2.751, 4.831]], "Ti": [[5.377, 10.006, 8.051], [5.968, 7.016, 10.111], [1.678, 6.761, 6.69]]}}, "structure_relaxed_by_dft": {"cubic_cell_side_angstrom": 11.242, "positions_angstrom": {"O": [[3.945, 8.237, 4.399], [5.606, 9.623, 2.419], [6.927, 9.707, 8.911], [7.832, 2.679, 0.049], [8.511, 8.767, 6.679], [9.247, 7.007, 3.868], [0.875, 5.098, 6.116], [8.597, 8.869, 1.691], [4.104, 6.495, 10.647], [0.375, 6.773, 7.992], [4.776, 10.979, 4.418], [1.879, 8.798, 9.061], [10.449, 9.378, 4.773], [9.194, 10.827, 10.034], [2.556, 7.764, 1.178], [9.226, 7.946, 8.956], [4.217, 1.896, 10.731], [1.553, 6.952, 10.29], [0.074, 9.383, 10.859], [3.934, 6.109, 3.067], [10.576, 5.461, 1.832], [6.728, 5.221, 10.431], [2.441, 3.437, 2.872], [10.927, 9.666, 8.242], [6.144, 4.745, 3.453], [3.509, 10.571, 7.92], [7.401, 10.158, 4.489], [6.337, 7.972, 0.028], [3.915, 4.196, 5.12], [0.291, 4.215, 8.883], [1.181, 0.42, 0.859], [6.769, 0.582, 1.744], [1.795, 8.718, 6.65], [9.728, 6.241, 6.385], [7.595, 2.132, 5.577], [1.443, 0.136, 9.561], [7.121, 6.346, 5.816], [1.937, 2.474, 10.662], [6.62, 6.845, 8.355], [3.617, 0.472, 1.658], [4.02, 4.286, 9.161], [9.718, 4.362, 10.771], [8.638, 4.462, 4.475], [5.469, 3.202, 7.142], [2.485, 2.888, 7.255], [0.138, 7.938, 2.103], [11.055, 3.29, 4.049], [9.981, 3.224, 6.544], [8.634, 0.011, 7.156], [7.7, 6.44, 1.937], [8.811, 5.188, 8.396], [10.49, 6.99, 11.084], [1.527, 5.869, 2.649], [9.687, 0.752, 4.756], [1.554, 4.703, 0.305], [3.159, 6.012, 7.17], [6.505, 7.704, 3.689], [4.359, 4.156, 1.16], [4.605, 8.413, 9.166], [9.77, 0.346, 1.201], [1.41, 7.39, 4.722], [8.619, 2.453, 2.926], [5.607, 9.051, 6.447], [11.152, 2.908, 1.29], [7.777, 2.648, 8.662], [2.01, 9.476, 3.383], [3.42, 10.028, 10.917], [5.021, 2.305, 3.21], [1.205, 11.012, 6.076], [10.658, 1.738, 10.086], [5.857, 0.382, 7.565]], "Ta": [[8.331, 1.527, 1.401], [10.948, 11.223, 10.953], [1.075, 9.43, 4.967], [2.795, 0.591, 11.117], [3.49, 3.698, 10.839], [5.515, 9.2, 4.564], [0.143, 3.367, 10.592], [8.199, 6.912, 7.283], [0.901, 6.551, 0.82], [9.657, 7.18, 2.11], [4.287, 4.183, 3.262], [1.668, 10.385, 7.871], [7.516, 5.868, 4.008], [6.855, 8.271, 1.787], [8.093, 4.089, 9.913], [2.613, 7.467, 3.165], [3.725, 4.089, 7.096], [0.692, 4.004, 2.587], [5.097, 0.532, 2.72], [10.661, 4.813, 7.278], [6.791, 1.934, 7.235], [8.946, 10.388, 5.425], [3.149, 8.194, 10.415], [8.737, 9.868, 8.536], [11.182, 8.005, 9.454], [9.345, 2.684, 4.78]], "Ti": [[5.279, 9.866, 8.012], [5.776, 6.795, 9.971], [1.653, 6.712, 6.591]]}}, "run_times": ["melt and quench on the learned potential PET-MAD-S 1.6 (with VASP's single points, to correct its pressure), 6 runs (97 to 100 atoms): 4,490 to 9,214 s each on 4 vCPUs (AMD EPYC, Intel Xeon).", "r²SCAN+rVV10 relaxation in VASP, 6 runs (97 to 100 atoms): 540 to 2,455 s each on 16 vCPUs (AMD EPYC, Intel Xeon).", "r²SCAN response to a field in VASP, 4 runs (97 to 100 atoms): 1,569 to 3,670 s each on 16 vCPUs (AMD EPYC).", "r²SCAN+rVV10 force constants in VASP, 4 runs (97 to 100 atoms): 611 to 1,099 s each on 16 vCPUs (AMD EPYC).", "r²SCAN+rVV10 elastic constants in VASP, 6 runs (97 to 100 atoms): 889 to 1,418 s each on 16 vCPUs (AMD EPYC, Intel Xeon).", "HSE06 levels in VASP, 4 runs (97 to 100 atoms): 264 to 354 s each on 16 vCPUs (AMD EPYC, Intel Xeon).", "r²SCAN optical spectrum in VASP, 4 runs (97 to 100 atoms): 375 to 970 s each on 16 vCPUs (AMD EPYC)."]}